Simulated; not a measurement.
{"formula": "AlSb", "space_group": "F-43m", "property": "sound speeds, the Debye temperature, and rough estimates of the thermal conductivity", "method": {"name": "Christoffel's equation for sound, starting from the crystal as relaxed in rev-vdW-DF2", "program": "VASP 6.6.1", "run_in": "rev-vdW-DF2", "by_quantity": ["Debye temperature, longitudinal speed of sound, transverse speed of sound: rev-vdW-DF2, from the elastic constants"], "in_general": "The elastic constants, from strained cells in the ground state's own method, give the speeds and the Debye temperature. Cahill's model gives the conductivity of a glass, and Slack's formula a rough one for the crystal, with no scattering calculated and the anharmonicity guessed from Poisson's ratio. In our test on 51 measured crystals, with r²SCAN's elastic constants, Slack's was typically off by a factor of 2.6, either way. The ground state's own program gives the stresses. Our own scripts fit the elastic constants to them, and apply the published formulas."}, "structure": {"cell": {"a": 6.195}, "sites": [["Al", "4a", 0, 0, 0], ["Sb", "4c", 0.25, 0.25, 0.25]], "relaxed_in": "rev-vdW-DF2", "starting_structure": "a measured one from the Crystallography Open Database"}, "values": {"longitudinal_sound_speed_of_a_polycrystal_in_km/s": 4.65, "shear_sound_speed_of_a_polycrystal_in_km/s": 2.65, "Debye_mean_of_the_sound_speeds_in_km/s": 2.92, "highest_sound_speed_in_any_direction_in_km/s": 4.93, "lowest_sound_speed_in_any_direction_in_km/s": 2.2, "acoustic_impedance_of_a_polycrystal_in_MRayl": 19.3, "Debye_temperature_from_the_elastic_constants_in_K": 281, "least_lattice_thermal_conductivity_at_300_K_by_Cahill's_model_in_W/(m_K)": 0.54, "lattice_thermal_conductivity_at_300_K_by_Slack's_formula_in_W/(m_K)": 14.3}, "notes_on_the_results": {"notes": ["Sound, from the elastic constants by VASP's rev-vdW-DF2: in a polycrystal 4.65 km/s lengthwise and 2.65 in shear, from a bulk modulus of 51.0 GPa, a shear modulus of 29.2 GPa and a density of 4.16 g/cm³. Its acoustic impedance is 19.3 MRayl.", "The three waves' speeds in km/s are 4.33, 3.00 and 3.00 along a. Over all directions they range from 2.20 to 4.93.", "Debye temperature: 281 K, from a mean speed of 2.92 km/s, which is over the single crystal's directions and weights the slowest waves most.", "Cahill's model gives 0.54 W/(m K) at 300 K for the conductivity that its lattice would have as a glass, which is roughly the least that it could have.", "Slack's formula gives 14 W/(m K) at 300 K, for 2 atoms in the primitive cell and a Grüneisen parameter of 1.55, which is only guessed from Poisson's ratio, 0.26. No scattering of phonons was calculated."]}, "run_times": {"this_calculation": ["The learned potential PET-OMat, finite-difference Hessian to precondition DFT's relaxation, 2 runs (2 atoms): 10 s each on 4 vCPUs (AMD EPYC).", "VASP, rev-vdW-DF2 relaxation in a fixed cell for the elastic constants, 2 runs (2 atoms, 7×7×7 k-mesh, 2 steps): 23 to 34 s each on 16 vCPUs (AMD EPYC).", "Together these used 17 vCPU-minutes."]}}